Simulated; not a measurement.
{"formula": "CaNpO2(SeO3)2", "space_group": "P-1", "property": "magnetic ground state among collinear orders", "method": {"name": "r²SCAN+U (U = 1 eV on Np)", "program": "dft", "known_error": "Our tests don't give its error for the magnetic order of a compound of Np or Pu, and it can choose the wrong order, or give one to a crystal that really has none."}, "notes": ["The moments are spins alone, and a site's is that within a sphere whose radius is about 0.4 of its atom's shortest bond.", "A label such as O1 counts that element's sites, in the structure's order.", "The values with spin–orbit coupling rest on a further run, with no atom moved and the spins started along c. All the others leave it out. A small change in an actinide's spin doesn't show that the coupling matters little.", "The moments on neptunium are the spins alone, without the orbital moment, which opposes the spin and is usually as large or larger. The real moments on neptunium, and their order, may be quite different, or they may vanish.", "With spin–orbit coupling a gap in r²SCAN+U is usually too narrow, so it needn't be nearer the real one than the gap without."], "caution": "Some of these results are doubtful; see the notes after them.", "values": {"magnetic_order": "antiferromagnetic", "kind_of_order_is_decided_in_this_method": false, "net_moment_μB_per_formula_unit": 0.0, "site_moments_μB": {"Np": [0.8, -0.8], "O1": [0.04, -0.04], "O6": [0.04, -0.04]}, "with_spin_orbit": {"sizes_of_spin_moments_μB": {"Np": 0.73}}, "without_it_on_the_same_k_points": {"sizes_of_spin_moments_μB": {"Np": 0.8}}, "list_of_orders": [{"order": "spins opposed in all of the Np–Np pairs at 4.26 Å, all at 5.57 Å, all at 5.98 Å and all at 7.40 Å", "energy_meV_per_magnetic_atom": -0.3}, {"order": "the ground state's order (spins opposed in all of the Np–Np pairs at 4.26 Å, none at 5.57 Å, all at 5.98 Å and all at 7.40 Å)", "energy_meV_per_magnetic_atom": -0.2}, {"order": "spins opposed in all of the Np–Np pairs at 4.26 Å, all at 5.57 Å, all at 5.98 Å and none at 7.40 Å", "energy_meV_per_magnetic_atom": -0.2}, {"order": "spins opposed in all of the Np–Np pairs at 4.26 Å, none at 5.57 Å, all at 5.98 Å and none at 7.40 Å", "energy_meV_per_magnetic_atom": -0.2}, {"order": "parallel spins", "energy_meV_per_magnetic_atom": 0}]}, "structure": {"cell": {"a": 5.565, "b": 6.666, "c": 11.035, "alpha": 103.41, "beta": 93.55, "gamma": 110.96}, "sites": [["Ca", "2i", 0.1691, 0.248, 0.4368], ["Np", "2i", 0.3327, 0.7345, 0.8315], ["Se", "2i", 0.1872, 0.1865, 0.8738], ["Se", "2i", 0.2381, 0.7057, 0.3519], ["O", "2i", 0.0577, 0.6453, 0.9052], ["O", "2i", 0.0571, 0.5181, 0.649], ["O", "2i", 0.1783, 0.904, 0.4552], ["O", "2i", 0.1713, 0.9782, 0.7464], ["O", "2i", 0.3927, 0.4169, 0.8386], ["O", "2i", 0.3942, 0.181, 0.2483], ["O", "2i", 0.3922, 0.1284, 0.9704], ["O", "2i", 0.4282, 0.6245, 0.4361]], "relaxed_in": "r²SCAN+U (U = 1 eV on Np)", "starting_structure": "a guess, made by putting other elements into another crystal's structure, and relaxing or resizing it with learned potentials"}, "ground_state": {"method": "r²SCAN+U", "program": "dft", "energy_above_hull_meV_per_atom": 0}, "notes_on_the_results": {"notes": ["By their coarse meshes of k-points, the list's energies can be several meV off.", "The lowest orders that were compared lie within 1 meV per magnetic atom of each other, so in this method the crystal would order only below about 10 K, if at all, unless other pairs of spins couple more strongly.", "The magnetic order is undecided, since the lowest states are too close to rank with confidence. One of them has a net moment of 1.0 μB per formula unit, and the values are for another. Spins are opposed in all of the Np–Np pairs at 4.26 Å and in none at 5.57 Å. The spins form alternating (001) layers, 3.6 to 7.0 Å apart.", "This is the lowest state found from 17 collinear starts. The list's distances and energies, per Np, are from rougher runs with fewer k-points, on the structure relaxed from parallel spins. With the full k-points, and relaxed only where that promised a gain, this state lies 0.2 meV per Np below parallel spins. Relaxing this order promised next to no gain, so its structure is the one to which the parallel start relaxed. The gap depends on the order: in r²SCAN+U and on the same k-points, another state, with a net moment of 1.0 μB per formula unit, has a gap that is 0.08 eV narrower. The list leaves out further states, from −0.2 up.", "The electrons with a U may settle in several states, and this is the lowest that a search found in this cell."]}}